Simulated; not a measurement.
{"formula": "TeO2", "space_group": "Pmc2_1", "property": "relaxed structure and formation energy", "method": {"name": "r²SCAN+rVV10", "program": "our DFT code", "known_error": "On crystals of molecules or chains in our tests, it missed measured formation enthalpies by 0.07 eV per atom and volumes by 3% on average. Its competing phases and elements may have used one too. Put on one zero, their energies agreed within 0.13 meV per atom in nine of ten, but about one magnetic run in fifty ended in another state."}, "notes": ["The values with spin–orbit coupling rest on a further run, with no atom moved. All the others leave it out. In our tests on six compounds, our DFT code and VASP differed by 0.01 eV per atom on average in the coupling's effect on the formation energy.", "The hull is built from a list of measured and predicted phases of these elements, in the same method. Most of those were relaxed by a learned potential and then loosely by DFT, which in a few left the potential's cell as it was.", "A label such as Te1 counts that element's sites, in the structure's order.", "The formation energy is relative to trigonal Te and O₂ molecules.", "The gap in r²SCAN+rVV10 is typically 20 to 30% too narrow, by our tests."], "caution": "Some of these results are doubtful; see the notes after them.", "values": {"formation_energy_eV_per_atom": -1.079, "energy_above_hull_meV_per_atom": 41, "cohesive_energy_eV_per_atom": 3.81, "band_gap_eV": 3.5, "gap_is_direct": false, "least_direct_gap_eV": 3.51, "density_g_per_cm3": 5.87, "volume_Å3_per_atom": 15.05, "magnetic_order": "none", "formation_energy_with_spin_orbit_eV_per_atom": -1.062, "band_gap_with_spin_orbit_eV": 3.45, "least_direct_gap_with_spin_orbit_eV": 3.47, "dimensions_of_bonding": 1, "is_polar": true, "nearest_neighbours_Å": {"Te–O": 1.85}, "neighbours": {"Te1": "3 O (1 at 1.86 and 2 at 1.95 Å) [TeO₃ trigonal pyramid]", "Te2": "3 O (1 at 1.85 and 2 at 1.94 Å) [TeO₃ trigonal pyramid]", "O1": "1 Te at 1.86 Å", "O2": "1 Te at 1.85 Å", "O3": "2 Te at 1.94 and 1.95 Å (120° apart)"}, "lowest_mixture_of_other_formulas": [{"formula": "Te4O9", "space_group": "R-3", "share_of_atoms": 0.963, "formation_energy_eV_per_atom": -1.097, "structure_is_from": "the Materials Project"}, {"formula": "Te", "share_of_atoms": 0.037}], "energy_above_that_mixture_meV_per_atom": -23}, "measured": ["Measured on TeO2 (P41212): band gap 3.58 eV (powder, 295 K, diffuse reflectance).", "Measured on TeO2 (P41212): cohesive energy 241.8 kcal/mol, or 3.495 eV per atom.", "Measured on TeO2 (P41212): cohesive energy 3.57 eV per atom (heats of formation).", "Measured on TeO2 (α (paratellurite), P41212): density 6 g/cm³ (single crystal).", "Measured on TeO2 (paratellurite, P41212): density 5.99 g/cm³ (298 K).", "Measured on TeO2 (phase not stated): density 5.91 g/cm³ (one of two forms listed, form not named).", "Measured on TeO2 (P41212): formation enthalpy -77.1 kcal/mol (298 K).", "Measured on TeO2 (P43212): formation enthalpy -322.7 kJ/mol (298.15 K).", "Measured on TeO2 (P41212): optical gap 3.5 eV.", "Measured on TeO2 (amorphous): optical gap 3.37 eV.", "Measured on TeO2 (alpha-TeO2 (paratellurite), P41212): smallest direct gap 3.79 eV (powder, diffuse reflectance spectroscopy).", "Measured on TeO2 (P41212): volume 14.70 Å³/atom (diffraction).", "Measured on TeO2 (P41212): volume 14.66 Å³/atom (diffraction)."], "structure": {"cell": {"a": 5.342, "b": 4.349, "c": 7.773}, "sites": [["Te", "2a", 0, 0.1172, 0], ["Te", "2b", 0.5, 0.2818, 0.3622], ["O", "2a", 0, 0.2174, 0.2323], ["O", "2b", 0.5, 0.3068, 0.921], ["O", "4c", 0.2494, 0.2017, 0.5375]], "relaxed_in": "r²SCAN+rVV10", "before_relaxation": {"source": "a calculated one from the Alexandria database", "space_group": "Pmc2_1", "cell": {"a": 5.422, "b": 4.436, "c": 8.236}, "sites": [["Te", "2a", 0, 0.1032, 0], ["Te", "2b", 0.5, 0.2913, 0.3579], ["O", "2a", 0, 0.188, 0.2226], ["O", "2b", 0.5, 0.2986, 0.9087], ["O", "4c", 0.2484, 0.2183, 0.5247]]}}, "notes_on_the_results": {"notes": ["A learned potential took the relaxation's first steps, and DFT finished it. Its relaxation looked for no distortion of lower symmetry, except any that an order of spins or orbitals brings. A separate calculation of its harmonic phonons, in the same method, gave an imaginary mode. That may mean that the crystal would distort at 0 K. These values are for the structure as given.", "Through its 3 O, each Te shares corners with 2 Te (Te–O–Te 120°).", "The strongest bonds, judged by their lengths, form chains, and the shortest contact between those is Te–O at 2.54 Å.", "The crystal lies 41 meV per atom above another structure of this formula, a measured one (COD 1530871) in space group P4_32_12, whose strongest bonds, judged by their lengths, form a three-dimensional network. That structure has a formation energy of −1.121 eV per atom and 14.6 Å³ per atom, and is listed with 12 atoms in its primitive cell. On its own mesh of k-points, that structure's gap is 3.5 eV in r²SCAN+rVV10.", "No moments survive from a start with parallel spins.", "The band gap is indirect, from a point near k = (0.5, 0.14, 0) to the zone-boundary point k = (0.5, 0, 0). At their nearest, the two edges' k-points lie 0.21 Å⁻¹ apart. The least direct gap lies at the zone-boundary point k = (0.5, 0, 0). Here k is in the reciprocal axes of the conventional cell."]}, "run_times": {"relaxation_and_ground_state": ["The learned potential PET-MAD, first guess at the structure, which DFT may not use (12 atoms): 11 s on 4 vCPUs (Intel Xeon).", "Our DFT code, r²SCAN+rVV10 single point, 2 runs (12 atoms): 7 s (36 k-points) and 13 s (48 k-points, spin-polarised) on 4 vCPUs (AMD EPYC).", "Our DFT code, r²SCAN+rVV10 relaxation (12 atoms, 48 k-points, 9 steps): 28 s on 4 vCPUs (AMD EPYC).", "Our DFT code, r²SCAN+rVV10 relaxation (12 atoms, 224 k-points, 2 steps): 9 s on 16 vCPUs (AMD EPYC).", "Our DFT code, r²SCAN+rVV10 single point with band energies (12 atoms, 48 k-points, bands at 88 k-points): 8 s on 16 vCPUs (AMD EPYC).", "Our DFT code, r²SCAN+rVV10 single point with band energies (12 atoms, 48 k-points, bands at 31 k-points): 12 s on 4 vCPUs (AMD EPYC).", "Our DFT code, r²SCAN+rVV10+SOC single point with band energies (12 atoms, 36 k-points, bands at 13 k-points): 9 s on 16 vCPUs (AMD EPYC).", "Together these used 12 vCPU-minutes."]}}